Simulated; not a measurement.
{"formula": "PdF4", "space_group": "Fdd2", "property": "lattice thermal conductivity", "of": {"temperature_K": 300}, "method": {"name": "the phonons' Boltzmann equation with three-phonon, four-phonon and isotope scattering, and wave-like tunnelling between branches, on forces from r²SCAN", "program": "The DFT code, phono3py 4.13 and FourPhonon 1.3, with our own scripts for the force constants", "known_error": "In our test of r²SCAN near 300 K on 44 crystals that are bonded in three dimensions, it lay typically 13% above single crystals' measured values and 50% above polycrystals', and one in ten was off by a factor of 2."}, "notes": ["The conductivity is a mean over directions, for the perfect lattice as it is at 0 K, whether or not that survives to this temperature.", "The force constants were fitted to the forces in 142 randomly displaced supercells, with Born charges found by perturbation theory with r²SCAN.", "The strongest bonds set the cubic forces' share, which says little of a loosely held atom.", "The carriers' medians are weighted by the heat that each mode carries, and that of the free path needn't be the product of the other two. These medians follow whichever modes still carry the heat, so more scattering can raise them.", "Branches are counted from the lowest at each wavevector.", "The phonons' mesh has 900 wavevectors, and a listed mode's share of the heat is that of all its equivalent wavevectors together. The modes nearest Γ also stand for the longer waves that the mesh misses, so their shares, and those of the lowest frequencies, depend on the mesh.", "Tunnelling between branches is in the conductivity, and is left out of the shares of the heat and of the medians.", "The grains' walls are taken to scatter every phonon. The values by axis within one grain have the bulk crystal's tunnelling.", "An element's sites are numbered in the order in which the structure lists them.", "Wavevectors q are in the reciprocal axes of the conventional cell.", "The remaining notes are on the crystal's structure and ground state.", "In our tests on compounds of Rh, Ir, Pd, Pt or Au with oxygen or a halogen, the gap in r²SCAN was typically 30 to 50% narrower than HSE06's, which may itself be too wide."], "structure": {"cell": {"a": 9.16, "b": 9.426, "c": 5.794}, "sites": [["Pd", "8a", 0, 0, 0], ["F", "16b", 0.1132, 0.0895, 0.7807], ["F", "16b", 0.1144, 0.0915, 0.2589]], "relaxed_in": "r²SCAN", "starting_structure": "a measured one from the Crystallography Open Database"}, "values": {"conductivity_W_per_m_K": 3.9, "conductivity_by_axis_W_per_m_K": {"a": 3.9, "b": 5.2, "c": 2.8}, "isotopically_pure_conductivity_W_per_m_K": 4.0, "conductivity_in_100_nm_grains_W_per_m_K": 2.9, "conductivity_by_axis_within_one_100_nm_grain_W_per_m_K": {"a": 3.0, "b": 3.8, "c": 1.9}, "frequency_below_which_heat_is_carried_in_100_nm_grains_cm-1": {"50%": 59, "90%": 177}, "percent_of_heat_by_the_lowest_three_branches_in_100_nm_grains": 80, "lattice_thermal_diffusivity_mm2_per_s": 1.5, "isochoric_heat_capacity_MJ_per_m3_K": 2.65, "heat_carriers": {"median_free_path_nm": 18, "median_speed_km_per_s": 2.1, "median_lifetime_ps": 7.8, "percent_of_heat_capacity_that_carries_half_the_heat": 1.7}, "frequency_below_which_heat_is_carried_cm-1": {"50%": 50, "90%": 141}, "percent_of_heat_by_frequency_cm-1": {"0 to 25": 23, "25 to 50": 29, "50 to 75": 25, "75 to 100": 8, "100 to 125": 4, "125 to 150": 2, "150 to 175": 2, "175 to 200": 1, "200 to 225": 2, "over 225": 4}, "percent_of_heat_by_branch": {"1": 24, "2": 40, "3": 21, "4": 3, "5": 1, "6": 1, "7 to 30": 10}, "modes_that_carry_the_most_heat": [{"branch": 3, "at": "q = (0, 1/5, 0)", "equivalent_wavevectors": 2, "frequency_cm-1": 31, "speed_km_per_s": 4.3, "lifetime_ps": 41, "percent_of_heat": 2.9}, {"branch": 2, "at": "q = (0, 0, 1/9)", "equivalent_wavevectors": 2, "frequency_cm-1": 14, "speed_km_per_s": 2.2, "lifetime_ps": 160, "percent_of_heat": 2.6}, {"branch": 2, "at": "q = (1/5, 0, 0)", "equivalent_wavevectors": 2, "frequency_cm-1": 20, "speed_km_per_s": 2.6, "lifetime_ps": 90, "percent_of_heat": 2.5}, {"branch": 2, "at": "q = (0, 1/5, 1/9)", "equivalent_wavevectors": 4, "frequency_cm-1": 25, "speed_km_per_s": 2.6, "lifetime_ps": 57, "percent_of_heat": 2.4}, {"branch": 2, "at": "q = (0, 1/5, 0)", "equivalent_wavevectors": 2, "frequency_cm-1": 20, "speed_km_per_s": 2.8, "lifetime_ps": 77, "percent_of_heat": 2.3}, {"branch": 2, "at": "q = (1/5, 0, 1/9)", "equivalent_wavevectors": 4, "frequency_cm-1": 24, "speed_km_per_s": 2.5, "lifetime_ps": 45, "percent_of_heat": 1.8}, {"branch": 3, "at": "q = (0, 1/5, 1/9)", "equivalent_wavevectors": 4, "frequency_cm-1": 37, "speed_km_per_s": 3.8, "lifetime_ps": 16, "percent_of_heat": 1.4}, {"branch": 3, "at": "q = (0, 0, 1/9)", "equivalent_wavevectors": 2, "frequency_cm-1": 18, "speed_km_per_s": 2.7, "lifetime_ps": 56, "percent_of_heat": 1.4}], "heat_capacity_weighted_anharmonic_linewidth_percent_of_frequency": 2.3, "cubic_forces_at_classical_thermal_displacements_percent_of_harmonic": 17, "four_phonon_percent_of_heat_carrying_phonons_scattering": 15, "tunnelling_percent_of_conductivity": 6}, "ground_state": {"method": "r²SCAN", "program": "dft", "energy_above_hull_meV_per_atom": 0, "magnetic_order": "none"}, "notes_on_the_results": {"notes": ["The conductivity would be 17% higher without four-phonon scattering, and 2% lower in the relaxation-time approximation.", "Our own correction for the longest sound waves, which phono3py's mesh samples poorly, gives 11% of the conductivity.", "Tunnelling isn't calculated again for the mean values without four-phonon scattering, with one isotope of each element and in grains, but is held at 0.23 W/(m K).", "By the fitted force constants, the lowest optical mode at Γ is 66 cm⁻¹, with 100% of its kinetic energy on F (55% on F2 and 44% on F1); and the lowest mode of the waves that double the cell, at q = (1/2, 1/2, 1/2), is 43 cm⁻¹, with 51% of its kinetic energy on F (27% on F1 and 25% on F2) and 49% on Pd.", "A separate calculation of its harmonic spectrum, by frozen waves, found no imaginary mode at its own wavevectors."]}, "run_times": {"this_property": ["Drawing of randomly displaced supercells: 1 s on 4 vCPUs (AMD EPYC).", "r²SCAN single point, 58 runs: from 8 s (50 atoms, 9 k-points) to 29 s (50 atoms, 30 k-points) on 16 vCPUs (AMD EPYC), summing to 12 min.", "r²SCAN single point, 88 runs: from 11 s (30 atoms, 12 k-points) to 32 s (50 atoms, 2×2×2 k-mesh) on 4 vCPUs (AMD EPYC), summing to 28 min.", "r²SCAN DFPT permittivity and Born charges with their ground state (10 atoms, 6×6×6 k-mesh, further k-points of its own for the field's response): 18 s on 16 vCPUs (AMD EPYC).", "phono3py and FourPhonon, phonon Boltzmann transport with three-phonon scattering and randomly sampled four-phonon processes, after a fit of force constants to given forces (10 atoms, 900 three-phonon q-points): 4.7 min on 16 vCPUs (AMD EPYC).", "Together these used 6.5 vCPU-hours."]}}